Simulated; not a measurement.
{"series": "Ions by the loss of NCO from MMe(NCO), in the gas", "what_changes": "the central atom, M", "about": "These values are gathered from the members' own records, and the series may have further members that aren't given here. A pair of members is compared in the methods that have both. The methods disagree on it if two put it in opposite orders, each by more than any stated margin, and it's otherwise too close to tell if one is within that margin. Signs are counted likewise. A percentage is null where the mean size is within the margin. Agreement between methods doesn't show that they're right.", "quantities": [{"quantity": "the threshold at 0 K of dissociative attachment, with the electron on what is lost, in eV", "methods_and_checks": ["A threshold is the least energy that an electron has to bring for the parts at rest, with no barrier or resonance calculated, and a negative one means that the step gives out energy. Single points in PySCF, in a triple-zeta basis with diffuse functions (quadruple zeta for CCSD(T)), on ωB97X-D3(BJ) structures, with a shared spin–orbit shift and, unless the value is vertical, zero-point energy. A member may never have been made. Each ion has the lowest form that any start reached. Other isomers weren't searched for, and may lie lower. Thresholds of attachment aren't checked against measurements."], "members": [{"member": "e⁻ + ZnMe(NCO) → ZnMe + NCO⁻", "ωB97M-V": 1.12, "PBE0-D3(BJ)": 1.11, "r²SCAN-D4": 1.11, "B2GP-PLYP-D3(BJ)": 1.12, "CCSD(T)": 1.19}, {"member": "e⁻ + AlMe(NCO) → AlMe + NCO⁻", "ωB97M-V": 0.13, "PBE0-D3(BJ)": 0.46, "r²SCAN-D4": 0.65, "B2GP-PLYP-D3(BJ)": 0.32, "CCSD(T)": 0.15}, {"member": "e⁻ + GaMe(NCO) → GaMe + NCO⁻", "ωB97M-V": -0.68, "PBE0-D3(BJ)": -0.45, "r²SCAN-D4": -0.33, "B2GP-PLYP-D3(BJ)": -0.56, "CCSD(T)": -0.71}, {"member": "e⁻ + InMe(NCO) → InMe + NCO⁻", "ωB97M-V": -0.91, "PBE0-D3(BJ)": -0.76, "r²SCAN-D4": -0.64, "B2GP-PLYP-D3(BJ)": -0.9, "CCSD(T)": -1.01}, {"member": "e⁻ + SiMe(NCO) → SiMe + NCO⁻", "ωB97M-V": 1.38, "PBE0-D3(BJ)": 1.34, "r²SCAN-D4": 1.34, "B2GP-PLYP-D3(BJ)": 1.31, "CCSD(T)": 1.24}, {"member": "e⁻ + SeMe(NCO) → SeMe + NCO⁻", "ωB97M-V": -0.93, "PBE0-D3(BJ)": -0.78, "r²SCAN-D4": -0.83, "B2GP-PLYP-D3(BJ)": -0.92, "CCSD(T)": -0.96}, {"member": "e⁻ + TeMe(NCO) → TeMe + NCO⁻", "ωB97M-V": -0.98, "PBE0-D3(BJ)": -0.84, "r²SCAN-D4": -0.89, "B2GP-PLYP-D3(BJ)": -0.94, "CCSD(T)": -1.0}], "agreement": {"margin": 0.05, "all methods": {"on_each_member's_sign": {"agree": 7, "disagree": 0}, "on_each_pair's_order": {"agree": 17, "disagree": 0, "too_close_to_tell": 4}}, "PBE0-D3(BJ) against ωB97M-V": {"on_each_member's_sign": {"agree": 7, "disagree": 0}, "on_each_pair's_order": {"agree": 19, "disagree": 0, "too_close_to_tell": 2}, "mean_difference": 0.136, "mean_absolute_difference_as_percent_of_the_mean_size": 17.1, "mean_absolute_difference_in_changes_between_members_as_percent_of_their_mean_size": 13.1}, "r²SCAN-D4 against ωB97M-V": {"on_each_member's_sign": {"agree": 7, "disagree": 0}, "on_each_pair's_order": {"agree": 19, "disagree": 0, "too_close_to_tell": 2}, "mean_difference": 0.183, "mean_absolute_difference_as_percent_of_the_mean_size": 22.5, "mean_absolute_difference_in_changes_between_members_as_percent_of_their_mean_size": 21.1}, "B2GP-PLYP-D3(BJ) against ωB97M-V": {"on_each_member's_sign": {"agree": 7, "disagree": 0}, "on_each_pair's_order": {"agree": 18, "disagree": 0, "too_close_to_tell": 3}, "mean_difference": 0.0429, "mean_absolute_difference_as_percent_of_the_mean_size": 7.2, "mean_absolute_difference_in_changes_between_members_as_percent_of_their_mean_size": 8.6}, "CCSD(T) against ωB97M-V": {"on_each_member's_sign": {"agree": 7, "disagree": 0}, "on_each_pair's_order": {"agree": 17, "disagree": 0, "too_close_to_tell": 4}, "mean_difference": -0.0329, "mean_absolute_difference_as_percent_of_the_mean_size": 6.7, "mean_absolute_difference_in_changes_between_members_as_percent_of_their_mean_size": 7.2}}}, {"quantity": "the threshold at 0 K of dissociative ionisation, in eV", "methods_and_checks": ["A threshold is the least energy that an electron has to bring for the parts at rest, with no barrier or resonance calculated, and a negative one means that the step gives out energy. Single points in PySCF, in a triple-zeta basis with diffuse functions (quadruple zeta for CCSD(T)), on ωB97X-D3(BJ) structures, with a shared spin–orbit shift and, unless the value is vertical, zero-point energy. A member may never have been made. Each ion has the lowest form that any start reached. Other isomers weren't searched for, and may lie lower. The check that follows covers only the members that are marked as within it. On 16 measured thresholds of dissociative ionisation (of halomethanes, three hydrides and three carbonyls), ωB97M-V is off by a mean of 0.25 eV (2.1%), which passes the limit of 3% that was set beforehand, as do its trends."], "members": [{"member": "e⁻ + ZnMe(NCO) → ZnMe⁺ + NCO + 2 e⁻", "ωB97M-V": 11.85, "PBE0-D3(BJ)": 11.83, "r²SCAN-D4": 11.91, "B2GP-PLYP-D3(BJ)": 11.95, "CCSD(T)": 12.01}, {"member": "e⁻ + AlMe(NCO) → AlMe⁺ + NCO + 2 e⁻", "ωB97M-V": 11.35, "PBE0-D3(BJ)": 11.52, "r²SCAN-D4": 11.55, "B2GP-PLYP-D3(BJ)": 11.59, "CCSD(T)": 11.58}, {"member": "e⁻ + GaMe(NCO) → GaMe⁺ + NCO + 2 e⁻", "ωB97M-V": 10.62, "PBE0-D3(BJ)": 10.68, "r²SCAN-D4": 10.74, "B2GP-PLYP-D3(BJ)": 10.8, "CCSD(T)": 10.76}, {"member": "e⁻ + InMe(NCO) → InMe⁺ + NCO + 2 e⁻", "ωB97M-V": 9.98, "PBE0-D3(BJ)": 9.94, "r²SCAN-D4": 9.97, "B2GP-PLYP-D3(BJ)": 10.02, "CCSD(T)": 10.0}, {"member": "e⁻ + SiMe(NCO) → SiMe⁺ + NCO + 2 e⁻", "ωB97M-V": 11.65, "PBE0-D3(BJ)": 11.85, "r²SCAN-D4": 11.86, "B2GP-PLYP-D3(BJ)": 11.86, "CCSD(T)": 11.83}, {"member": "e⁻ + SeMe(NCO) → SeMe⁺ + NCO + 2 e⁻", "ωB97M-V": 11.4, "PBE0-D3(BJ)": 11.44, "r²SCAN-D4": 11.33, "B2GP-PLYP-D3(BJ)": 11.49, "CCSD(T)": 11.48}, {"member": "e⁻ + TeMe(NCO) → TeMe⁺ + NCO + 2 e⁻", "ωB97M-V": 10.87, "PBE0-D3(BJ)": 10.89, "r²SCAN-D4": 10.77, "B2GP-PLYP-D3(BJ)": 10.95, "CCSD(T)": 10.92}], "agreement": {"margin": 0.05, "all methods": {"on_each_member's_sign": {"agree": 7, "disagree": 0}, "on_each_pair's_order": {"agree": 18, "disagree": 0, "too_close_to_tell": 3}}, "PBE0-D3(BJ) against ωB97M-V": {"on_each_member's_sign": {"agree": 7, "disagree": 0}, "on_each_pair's_order": {"agree": 19, "disagree": 0, "too_close_to_tell": 2}, "mean_difference": 0.0614, "mean_absolute_difference_as_percent_of_the_mean_size": 0.7, "mean_absolute_difference_in_changes_between_members_as_percent_of_their_mean_size": 13.9}, "r²SCAN-D4 against ωB97M-V": {"on_each_member's_sign": {"agree": 7, "disagree": 0}, "on_each_pair's_order": {"agree": 18, "disagree": 0, "too_close_to_tell": 3}, "mean_difference": 0.0586, "mean_absolute_difference_as_percent_of_the_mean_size": 1.0, "mean_absolute_difference_in_changes_between_members_as_percent_of_their_mean_size": 19.5}, "B2GP-PLYP-D3(BJ) against ωB97M-V": {"on_each_member's_sign": {"agree": 7, "disagree": 0}, "on_each_pair's_order": {"agree": 20, "disagree": 0, "too_close_to_tell": 1}, "mean_difference": 0.134, "mean_absolute_difference_as_percent_of_the_mean_size": 1.2, "mean_absolute_difference_in_changes_between_members_as_percent_of_their_mean_size": 11.6}, "CCSD(T) against ωB97M-V": {"on_each_member's_sign": {"agree": 7, "disagree": 0}, "on_each_pair's_order": {"agree": 20, "disagree": 0, "too_close_to_tell": 1}, "mean_difference": 0.123, "mean_absolute_difference_as_percent_of_the_mean_size": 1.1, "mean_absolute_difference_in_changes_between_members_as_percent_of_their_mean_size": 11.8}}}, {"quantity": "the threshold at 0 K of dissociative attachment, with the electron on what remains, in eV", "methods_and_checks": ["A threshold is the least energy that an electron has to bring for the parts at rest, with no barrier or resonance calculated, and a negative one means that the step gives out energy. Single points in PySCF, in a triple-zeta basis with diffuse functions (quadruple zeta for CCSD(T)), on ωB97X-D3(BJ) structures, with a shared spin–orbit shift and, unless the value is vertical, zero-point energy. A member may never have been made. Each ion has the lowest form that any start reached. Other isomers weren't searched for, and may lie lower. Thresholds of attachment aren't checked against measurements."], "members": [{"member": "e⁻ + ZnMe(NCO) → ZnMe⁻ + NCO", "ωB97M-V": 3.79, "PBE0-D3(BJ)": 3.78, "r²SCAN-D4": 3.74, "B2GP-PLYP-D3(BJ)": 3.95, "CCSD(T)": 3.92}, {"member": "e⁻ + InMe(NCO) → InMe⁻ + NCO", "ωB97M-V": 2.47, "PBE0-D3(BJ)": 2.43, "r²SCAN-D4": 2.41, "B2GP-PLYP-D3(BJ)": 2.59, "CCSD(T)": 2.42}, {"member": "e⁻ + SiMe(NCO) → SiMe⁻ + NCO", "ωB97M-V": 4.16, "PBE0-D3(BJ)": 3.85, "r²SCAN-D4": 3.69, "B2GP-PLYP-D3(BJ)": 4.16, "CCSD(T)": 3.98}, {"member": "e⁻ + SeMe(NCO) → SeMe⁻ + NCO", "ωB97M-V": 0.9, "PBE0-D3(BJ)": 0.99, "r²SCAN-D4": 0.87, "B2GP-PLYP-D3(BJ)": 1.03, "CCSD(T)": 0.9}, {"member": "e⁻ + TeMe(NCO) → TeMe⁻ + NCO", "ωB97M-V": 0.89, "PBE0-D3(BJ)": 0.96, "r²SCAN-D4": 0.85, "B2GP-PLYP-D3(BJ)": 1.06, "CCSD(T)": 0.92}], "agreement": {"margin": 0.05, "all methods": {"on_each_member's_sign": {"agree": 5, "disagree": 0}, "on_each_pair's_order": {"agree": 8, "disagree": 0, "too_close_to_tell": 2}}, "PBE0-D3(BJ) against ωB97M-V": {"on_each_member's_sign": {"agree": 5, "disagree": 0}, "on_each_pair's_order": {"agree": 9, "disagree": 0, "too_close_to_tell": 1}, "mean_difference": -0.04, "mean_absolute_difference_as_percent_of_the_mean_size": 4.3, "mean_absolute_difference_in_changes_between_members_as_percent_of_their_mean_size": 9.7}, "r²SCAN-D4 against ωB97M-V": {"on_each_member's_sign": {"agree": 5, "disagree": 0}, "on_each_pair's_order": {"agree": 8, "disagree": 0, "too_close_to_tell": 2}, "mean_difference": -0.13, "mean_absolute_difference_as_percent_of_the_mean_size": 5.3, "mean_absolute_difference_in_changes_between_members_as_percent_of_their_mean_size": 9.5}, "B2GP-PLYP-D3(BJ) against ωB97M-V": {"on_each_member's_sign": {"agree": 5, "disagree": 0}, "on_each_pair's_order": {"agree": 9, "disagree": 0, "too_close_to_tell": 1}, "mean_difference": 0.116, "mean_absolute_difference_as_percent_of_the_mean_size": 4.8, "mean_absolute_difference_in_changes_between_members_as_percent_of_their_mean_size": 4.0}, "CCSD(T) against ωB97M-V": {"on_each_member's_sign": {"agree": 5, "disagree": 0}, "on_each_pair's_order": {"agree": 9, "disagree": 0, "too_close_to_tell": 1}, "mean_difference": -0.014, "mean_absolute_difference_as_percent_of_the_mean_size": 3.2, "mean_absolute_difference_in_changes_between_members_as_percent_of_their_mean_size": 7.4}}}]}